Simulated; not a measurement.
{"formula": "Sc4TaCo5", "space_group": "P4/mmm", "property": "magnetic ground state among collinear orders", "method": {"name": "r²SCAN", "program": "dft", "known_error": "On metals of V to Ni other than oxides and halides in our tests, it told rightly whether a magnet has a net moment or is an antiferromagnet in 82 of 96, made strong magnets' net moments 14% too large on average, and gave moments to 13 of 22 that have no magnetic order. Its competing phases and elements may have used any of our builds. Put on one zero, their energies agreed within 0.13 meV per atom in nine of ten, but about one magnetic run in fifty ended in another state."}, "notes": ["The moments are spins alone, and a site's is that within a sphere whose radius is about 0.4 of its atom's shortest bond.", "A label such as Sc1 counts that element's sites, in the structure's order.", "The values with spin–orbit coupling rest on a further run, with no atom moved and the spins started along c. All the others leave it out.", "r²SCAN puts the magnetic metals Cr, Fe and Co too low in energy beside many of their compounds, so one that has been made can seem unstable, most of all where that element is among its competing phases.", "Plain r²SCAN's moments in the antiferromagnetic metals that we tested were about right where the measured ones are large, but 1 to 2 μB too high where those are about 2 μB or less. Plain r²SCAN also gives moments, small or large, to many metals that have no magnetic order."], "caution": "Some of these results are doubtful; see the notes after them.", "structure": {"cell": {"a": 3.119, "c": 15.793}, "sites": [["Sc", "2g", 0, 0, 0.2017], ["Sc", "2g", 0, 0, 0.4004], ["Ta", "1a", 0, 0, 0], ["Co", "1d", 0.5, 0.5, 0.5], ["Co", "2h", 0.5, 0.5, 0.0881], ["Co", "2h", 0.5, 0.5, 0.2979]], "relaxed_in": "r²SCAN", "starting_structure": "a calculated one from the Alexandria database"}, "values": {"magnetic_order": "antiferromagnetic", "kind_of_order_is_decided_in_this_method": false, "net_moment_μB_per_formula_unit": 0.0, "site_moments_μB": {"Sc1": [0.27, -0.27], "Sc2": [0.38, -0.38], "Co1": [1.14, -1.14], "Co2": [1.39, -1.39], "Co3": [1.2, -1.2]}, "with_spin_orbit": {"sizes_of_spin_moments_μB": {"Sc": {"from": 0.27, "to": 0.38}, "Co": {"from": 1.16, "to": 1.38}}}, "without_it_on_the_same_k_points": {"sizes_of_spin_moments_μB": {"Sc": {"from": 0.27, "to": 0.38}, "Co": {"from": 1.16, "to": 1.39}}}, "list_of_orders": [{"order": "the ground state's order (spins opposed in all of the Co2–Co2 pairs at 2.81 Å, none of the Co1–Co1 pairs at 3.12 Å and none of the Co1–Co3 pairs at 3.19 Å)", "energy_meV_per_magnetic_atom": -0.4}, {"order": "parallel spins", "energy_meV_per_magnetic_atom": 0}, {"order": "spins opposed in none of the Co2–Co2 pairs at 2.81 Å, none of the Co1–Co1 pairs at 3.12 Å and all of the Co1–Co3 pairs at 3.19 Å", "energy_meV_per_magnetic_atom": 19.5}]}, "ground_state": {"method": "r²SCAN", "program": "dft", "energy_above_hull_meV_per_atom": 16}, "notes_on_the_results": {"notes": ["By their coarse meshes of k-points, the list's energies can be several meV off.", "The magnetic order is undecided, since the lowest states are too close to rank with confidence. One of them has a net moment of 2.4 μB per formula unit, and the values are for another. Spins are opposed in all of the Co2–Co2 pairs at 2.78 Å and in none of the Co1–Co1 pairs at 3.12 Å.", "This is the lowest state found from 32 collinear starts. The list's distances and energies, per Co, are from rougher runs with fewer k-points, on the structure relaxed from parallel spins. With the two compared states relaxed and with the full k-points, this state lies 0.7 meV per Co below parallel spins. The list leaves out further states, from +21 up."]}}